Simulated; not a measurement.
{"material": "amorphous As₁₉Ge₁₀Se₅₀Te₂₁", "family": "selector and phase-change alloys", "design": {"base": "Se", "second": "As", "second_percent": 19, "third": "Ge", "third_percent": 10, "fourth": "Te", "fourth_percent": 21}, "nominal_atomic_percent": {"As": 19.0, "Ge": 10.0, "Se": 50.0, "Te": 21.0}, "method": "One cell of this glass, which learned potentials quenched from the melt and DFT then relaxed. One cell's values scatter about the glass's. The melts were cooled under a load, which was chosen to bring six trial glasses near their measured densities. So fast a quench leaves more disorder than a real glass has, and the composition may really crystallise or unmix. VASP then calculated the cells in r²SCAN+rVV10 at one k-point, without spin. A cell counts as relaxed if no force is over 0.15 eV/Å. A learned potential proposes how the ions follow a strain or a field, and directions in which it slides are pinned. That can leave one cell's modulus a fifth too high. The moduli are Voigt's averages, an upper bound. Neighbours are counted within 0.4 Å of the sum of their covalent radii but not across four-membered rings, and their means are over the atoms. The mean bond length averages each kind of bond's median. The formation energy is from the elements' crystals and molecules, whose runs had their own cutoff and k-meshes, with no correction. The electrons' responses are plain r²SCAN's. The spectrum is of independent electrons on a finer mesh, with the empty bands raised by HSE06's shift. Tauc's line is fitted where α is 100,000 to 400,000 per cm. The index is at 1550 nm, from that spectrum alone. The index leaves out the defects' absorption, below the Tauc gap or under 0.25 eV in r²SCAN. A nearly gapless cell's index can be a fifth from the others'.", "check_against_measurements": {"summary": "Against measurements on chalcogenide films and glasses, this method's mean error, and its root-mean-square error in a change, were: density 3% low and 4% (32 cases, and 1 with no value); Young's modulus 14% low and 20% (32 cases); index 7% high and 11% (18 cases); dielectric constant κ 4% high and 24% (8 cases, and 2 with no value); Tauc gap 22% low and 29% (27 cases). Over amorphous materials of all sorts, they were 1% high and 2% for 50 bond lengths, and 1% high and 13% for 53 coordination numbers. Between like materials the Tauc gap did no better than predicting no change. There were too few cases to judge dielectric constant κ. No formation energy or thermal conductivity was compared.", "properties": {"density": {"bar": "met", "least_change_taken_as_resolved": "10%"}, "Young's modulus": {"bar": "missed, with an error in a change of 20%, against a bar of 13% and 44% for predicting no change", "least_change_taken_as_resolved": "22%"}, "refractive index": {"bar": "missed, with an error in a change of 11%, against a bar of 3.5% and 22% for predicting no change", "least_change_taken_as_resolved": "13%"}, "mean bond length": {"bar": "missed, with an error in a change of 2.7% among films, against a bar of 2% and 22% for predicting no change", "least_change_taken_as_resolved": "4%"}, "mean coordination number": {"bar": "missed, with an error in a change of 13% (15% among films), against a bar of 10% and 69% for predicting no change", "least_change_taken_as_resolved": "17%"}}, "failed": {"Tauc gap, between like materials": "an error in a change of 29%, against a bar of 9% and 24% for predicting no change"}}, "atoms_in_the_cell": {"As": 20, "Ge": 10, "Se": 51, "Te": 21}, "density_g_per_cm3": 4.591, "youngs_modulus_gpa": 16.777, "mean_coordination": 2.412, "mean_bond_length_angstrom": 2.477, "formation_energy_ev_per_atom": -0.034, "bulk_modulus_gpa": 12.556, "shear_modulus_gpa": 6.567, "failures": [], "structure_from_the_learned_potential": {"cubic_cell_side_angstrom": 14.688, "positions_angstrom": {"As": [[7.275, 5.629, 7.254], [13.095, 3.634, 2.338], [4.645, 10.357, 6.669], [2.717, 0.923, 2.414], [14.307, 8.508, 5.734], [10.105, 12.112, 2.773], [2.737, 12.67, 13.73], [5.888, 0.247, 3.781], [8.138, 5.403, 1.237], [0.414, 14.632, 2.488], [4.224, 1.424, 7.135], [6.2, 12.751, 12.801], [8.336, 9.283, 1.352], [9.986, 5.169, 2.81], [8.541, 4.494, 9.072], [13.891, 14.496, 8.361], [13.445, 8.548, 9.825], [6.247, 8.649, 5.831], [11.351, 10.418, 6.255], [10.748, 1.548, 8.226]], "Ge": [[2.897, 4.212, 2.461], [0.755, 6.925, 12.315], [13.319, 10.131, 3.167], [2.073, 5.891, 9.824], [8.459, 13.499, 9.553], [14.599, 0.386, 0.075], [11.875, 11.983, 9.646], [3.351, 6.806, 6.941], [0.748, 5.89, 1.095], [14.339, 11.727, 0.188]], "Se": [[5.169, 4.062, 1.836], [14.103, 12.742, 9.997], [7.209, 7.325, 2.337], [6.813, 8.67, 13.38], [1.593, 3.731, 0.514], [1.191, 12.439, 1.902], [8.594, 0.529, 7.85], [11.682, 9.891, 10.724], [4.055, 5.391, 8.734], [6.842, 14.35, 11.03], [11.345, 1.104, 5.892], [13.127, 7.142, 11.833], [6.921, 12.959, 4.766], [10.804, 3.103, 1.891], [2.105, 6.387, 2.999], [1.77, 0.166, 13.31], [6.719, 7.714, 8.215], [10.362, 8.193, 0.472], [10.266, 3.817, 7.582], [1.465, 7.671, 14.419], [13.123, 9.81, 0.833], [3.678, 14.001, 3.926], [9.189, 13.55, 4.568], [5.953, 1.939, 5.545], [0.33, 5.39, 8.243], [4.719, 13.759, 7.338], [4.862, 6.769, 5.168], [10.938, 12.44, 7.526], [2.305, 2.624, 4.097], [1.4, 5.644, 6.139], [9.333, 9.98, 3.506], [7.979, 11.444, 8.387], [9.329, 6.398, 14.105], [9.022, 6.304, 5.754], [13.003, 4.468, 4.606], [0.798, 9.893, 4.049], [13.095, 5.804, 1.242], [0.922, 13.924, 6.774], [12.352, 12.247, 3.768], [2.759, 9.069, 7.448], [4.66, 9.638, 3.642], [8.475, 4.312, 4.423], [10.388, 13.295, 10.962], [1.504, 4.706, 11.772], [3.918, 12.864, 11.677], [9.359, 2.504, 11.646], [12.348, 8.271, 4.301], [13.576, 10.396, 7.087], [12.858, 13.476, 14.375], [2.067, 8.1, 10.73], [0.993, 11.125, 13.022]], "Te": [[4.848, 10.035, 14.332], [9.661, 0.706, 13.485], [7.841, 0.965, 0.835], [12.246, 6.987, 7.981], [4.031, 2.449, 11.108], [4.853, 5.465, 14.336], [13.607, 2.196, 5.59], [12.869, 1.464, 11.414], [5.806, 11.155, 2.006], [5.86, 2.269, 9.043], [5.47, 0.183, 14.338], [9.448, 6.349, 10.691], [0.402, 1.693, 9.765], [8.362, 10.35, 12.189], [6.01, 4.033, 12.409], [2.616, 13.026, 8.518], [5.663, 10.683, 9.183], [11.225, 4.32, 11.448], [8.806, 12.029, 14.3], [10.022, 8.566, 7.728], [13.642, 2.6, 13.768]]}}, "structure_relaxed_by_dft": {"cubic_cell_side_angstrom": 14.783, "positions_angstrom": {"As": [[7.455, 5.658, 7.006], [13.233, 3.639, 2.395], [4.641, 10.504, 6.792], [2.845, 1.038, 2.433], [14.422, 8.623, 5.953], [10.17, 12.203, 2.886], [3.205, 12.926, 14.434], [6.054, 0.106, 3.593], [8.292, 5.481, 1.051], [0.492, 0.142, 2.519], [4.347, 1.291, 6.676], [6.536, 13.705, 13.012], [8.495, 9.393, 1.312], [10.104, 5.2, 2.677], [8.472, 4.404, 8.928], [13.918, 13.874, 8.604], [13.186, 8.586, 10.133], [6.295, 8.737, 5.982], [11.32, 10.397, 6.315], [10.732, 1.514, 8.336]], "Ge": [[3.036, 4.341, 2.299], [0.516, 6.861, 12.287], [13.469, 10.296, 3.341], [2.065, 5.967, 9.797], [8.261, 13.626, 9.567], [0.124, 0.343, 0.051], [11.53, 11.763, 9.932], [3.334, 7.02, 6.887], [0.769, 5.94, 1.013], [14.768, 11.779, 0.468]], "Se": [[5.282, 4.214, 1.564], [13.766, 12.337, 10.486], [7.39, 7.361, 2.228], [7.166, 8.81, 13.376], [1.669, 3.81, 0.417], [1.276, 12.659, 2.287], [8.642, 0.426, 7.788], [11.098, 9.602, 10.81], [4.234, 6.126, 8.901], [6.571, 14.753, 10.793], [11.73, 0.914, 6.156], [12.954, 7.089, 12.071], [6.952, 12.876, 4.696], [10.97, 3.123, 1.811], [2.191, 6.502, 2.855], [2.055, 0.056, 13.464], [6.886, 7.728, 8.123], [10.544, 8.317, 0.479], [10.216, 3.704, 7.451], [1.378, 7.668, 14.327], [13.467, 9.876, 1.02], [3.779, 14.169, 3.924], [9.204, 13.486, 4.781], [6.255, 1.826, 5.279], [0.532, 5.095, 8.196], [4.819, 13.826, 7.503], [4.883, 7.017, 5.116], [10.747, 12.304, 7.758], [2.484, 2.833, 4.028], [1.481, 5.716, 6.099], [9.421, 10.014, 3.493], [7.818, 11.39, 8.678], [9.529, 6.626, 14.073], [9.336, 6.393, 5.681], [12.99, 4.466, 4.663], [0.793, 10.158, 4.378], [13.228, 5.817, 1.3], [1.152, 13.262, 7.477], [12.425, 12.394, 3.877], [2.626, 9.279, 7.271], [4.211, 10.286, 3.393], [8.432, 4.452, 4.162], [10.104, 13.318, 11.1], [1.411, 4.701, 11.682], [4.458, 12.603, 12.408], [9.2, 2.3, 11.508], [12.521, 8.38, 4.429], [13.466, 10.425, 7.327], [13.283, 13.413, 14.454], [1.614, 8.173, 10.642], [1.713, 11.106, 13.756]], "Te": [[4.921, 9.37, 14.421], [9.462, 0.734, 13.551], [7.827, 1.705, 0.695], [12.463, 6.897, 8.112], [3.798, 2.528, 10.566], [4.912, 5.513, 14.087], [13.764, 2.373, 5.874], [12.742, 1.184, 11.609], [5.822, 10.977, 1.714], [5.69, 2.575, 8.53], [5.377, 0.924, 14.368], [9.278, 6.123, 10.766], [0.124, 1.228, 9.841], [8.324, 10.956, 12.446], [5.785, 4.109, 11.985], [2.919, 14.218, 9.149], [5.44, 10.694, 9.325], [11.081, 4.084, 11.461], [9.383, 12.014, 0.034], [10.151, 8.312, 7.662], [13.78, 2.448, 13.793]]}}, "run_times": ["melt and quench on a learned NEP in LAMMPS, and an anneal on PET-MAD-S 1.6, 6 runs (98 to 102 atoms): 708 to 998 s each on 4 vCPUs (AMD EPYC, Intel Xeon).", "r²SCAN+rVV10 relaxation in VASP, 6 runs (98 to 102 atoms): 731 to 2,361 s each on 16 vCPUs (AMD EPYC, Intel Xeon).", "r²SCAN response to a field in VASP, 4 runs (98 to 102 atoms): 1,142 to 2,662 s each on 16 vCPUs (AMD EPYC, Intel Xeon).", "r²SCAN+rVV10 force constants in VASP, 4 runs (98 to 102 atoms): 395 to 820 s each on 16 vCPUs (AMD EPYC, Intel Xeon).", "r²SCAN+rVV10 elastic constants in VASP, 6 runs (98 to 102 atoms): 688 to 2,914 s each on 16 vCPUs (AMD EPYC, Intel Xeon).", "HSE06 levels in VASP, 4 runs (98 to 102 atoms): 161 to 233 s each on 16 vCPUs (AMD EPYC, Intel Xeon).", "r²SCAN optical spectrum in VASP, 4 runs (98 to 102 atoms): 484 to 1,137 s each on 16 vCPUs (AMD EPYC, Intel Xeon)."]}